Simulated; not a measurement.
{"film": "amorphous HfSiO₄", "guest": "Co", "charge": "0", "method": "Plane-wave PAW DFT in our DFT code, at Γ, in fixed periodic cells with one added atom of the guest. Many starts were proposed by a learned potential, and r²SCAN found every structure here, with a cutoff of 330 eV, coarse grids and a held total spin. Energies are single points at those structures, with a free spin and the program's search for lower electronic states, in r²SCAN, r²SCAN+rVV10 and PBEsol at 570 eV, and in HSE06 and DD-PBE0 at 510 eV. (The cutoffs are smooth, and the program's warnings quote their upper ends, 10% higher.) Another method may prefer another site, spin or path than r²SCAN's. DD-PBE0 is PBE0 with 1/ε∞ of exact exchange, here 0.33. A full shell with a wide gap was tested for a magnetic state only in r²SCAN. There is no spin–orbit coupling, and no thermal or zero-point term. A cell's highest filled and lowest empty Kohn–Sham levels are given where they lie at the guest, shifted for its images, which can put them outside the gap.", "cells": "The film is modelled by 6 periodic cells, with no surface, which were chosen from 8 for a low energy, a wide gap and few dangling bonds. First the learned potential PET-MAD-S 1.6 quenched them from the melt at a median rate of about 70 K/ps, with springs to keep hot anions from pairing. r²SCAN, in an earlier build of our DFT code, then aged each by keeping whichever of over 100 local disturbances lowered it, and r²SCAN+rVV10 relaxed it to zero stress. This record uses 3 of them.", "check_against_measurements": "This film and charge haven't been checked. In the method's main check, which it missed, singly charged ions' barriers in SiO₂ and As₂Se₃ were about a quarter too low. Six looser comparisons were from 56% too low to 31% too high, and four disputed or doubtful measurements were missed by factors of 2 to 9.", "known_errors": "Cells' barriers scatter by a median 21% of their mean. A missed chain leaves a barrier too high, and a missed site too low. Searched twice as hard from another seed, 11 barriers under 2.8 eV moved by a mean of 7% (37% at worst). Higher ones are usually too high: 11 moved by a mean of 12% (39% at worst), mostly downwards. The RPA, at r²SCAN's structures, differed from 113 full shells' barriers by a mean of 4%, and VASP's r²SCAN from 14 barriers by 1%. In cells four times as large, 9 barriers at charge +1 moved by a mean of 1.4%, and 3 other saddles weren't found again. Real films have rarer and deeper traps, and other defects, than a few small cells do.", "film_alone": {"atoms_in_a_cell": {"Hf": 18, "O": 72, "Si": 18}, "density_g_per_cm3": 5.52, "r²SCAN_permittivity_at_Γ_as_a_median_of_three_cells": {"static": 8.7, "optical": 3.03}, "gap_at_Γ_eV": {"r²SCAN": 4.81, "r²SCAN+rVV10": 4.77, "PBEsol": 4.25, "HSE06": 5.96, "DD-PBE0": 7.52}}, "definitions": "A cell's barrier is the highest top on the lowest chain of hops found that takes the guest from its lowest site to a site at least 10 Å away, and counts from the lowest site. The search, in r²SCAN, pulled the guest from the low sites in many directions, ran elastic bands between some of them, converged the saddles that mattered, and relaxed to both sides of each. The other methods were run only at the first site and r²SCAN's one or two highest tops, so they can miss their own highest. It's that atom's own barrier, with no field and no other defect. The charge is the whole cell's, and the barrier has no correction for its images. The film's strain energy is that of its atoms as they stand, with the guest taken away, over the untouched film. Its lasting change compares the last site with the first, each emptied and relaxed. Two of the film's atoms count as bonded up to 0.33 Å over their covalent radii's sum, unless both are Si, Ge, B or P and they share two or more N, O or C neighbours. A bond is listed as broken or made only if their distance also changes by over 0.5 Å, and a metal's contacts with metals, Si or Ge aren't listed.", "this_charge's_mean_energy_over_the_stablest_at_mid-gap_eV": {"r²SCAN": 1.45, "HSE06": 2.4}, "mean_barrier_eV": {"r²SCAN": 1.22, "r²SCAN+rVV10": 1.21, "PBEsol": 1.44, "HSE06": 1.17, "DD-PBE0": 1.15}, "methods_spread_percent_of_r²SCAN's": 24, "methods_agree_on_the_cells'_order": false, "rates": {"about": "log₁₀ of the rate a second of such a move, from each method's mean barrier, with an assumed prefactor of 10¹³ a second, no field, and the film and the charge unchanged. An error of 0.2 eV is 1.5 powers of ten at 400 °C.", "100 °C": {"r²SCAN": -3.5, "r²SCAN+rVV10": -3.3, "PBEsol": -6.4, "HSE06": -2.8, "DD-PBE0": -2.5, "r²SCAN's_slowest_and_fastest_cells": [-4.2, -2.9]}, "400 °C": {"r²SCAN": 3.9, "r²SCAN+rVV10": 3.9, "PBEsol": 2.2, "HSE06": 4.2, "DD-PBE0": 4.4, "r²SCAN's_slowest_and_fastest_cells": [3.5, 4.2]}}, "by_cell": {"cell 1": {"search": "252 pulls and 15 bands met 114 sites and 18 converged saddles, in 7,304 force calls, of which the last 3,745 gained little or nothing.", "barrier_eV": {"r²SCAN": 1.18, "r²SCAN+rVV10": 1.16, "PBEsol": 1.74, "HSE06": 1.09, "DD-PBE0": 1.0}, "r²SCAN": {"lowest_site": {"film's_bonds_changed": "none", "neighbours_Å": "O 1.79, O 1.83", "guest's_Bader_charge_e": 0.37, "cell's_moment_μB": 1.0, "guest's_Hirshfeld_moment_μB": 1.28, "highest_filled_level": {"over_the_film's_valence_edge_eV": 2.77, "share_on_the_guest": 0.84}, "film's_strain_energy_eV": 1.45, "atoms_within_3.6_Å_of_the_guest_xyz": "O 0.47 0.98 1.42; O -0.43 -0.82 -1.57; Hf -0.70 1.15 -2.13; Hf -0.75 2.53 0.80; O 1.24 1.58 -2.30; O -1.89 2.34 -0.79; Si 0.53 0.65 3.00; Si 0.24 -2.11 -2.31; O 1.49 -2.62 -1.46; O -3.12 -1.45 -0.47; O -0.82 -0.07 3.46"}, "highest_top": {"distance_from_the_lowest_site_Å": 8.4, "film's_bonds_changed_since_then": {"broken": {"Hf–O": 2, "Si–O": 1}, "made": {"Hf–O": 3}}, "neighbours_Å": "O 1.85, O 1.91, O 2.12", "guest's_Bader_charge_e": 0.77, "cell's_moment_μB": 1.0, "guest's_Hirshfeld_moment_μB": 1.89, "lowest_empty_level": {"over_the_film's_valence_edge_eV": 4.39, "share_on_the_guest": 0.67}, "film's_strain_energy_eV": 2.56, "atoms_within_3.6_Å_of_the_guest_xyz": "O 1.32 0.88 0.95; O -1.88 -0.27 -0.12; O -0.12 -1.69 -1.27; O -1.27 2.07 0.84; Hf -1.41 -0.29 -2.20; O 0.52 0.52 -2.56; Hf 2.50 -0.76 0.66; Si -2.47 0.97 0.74; O 1.20 -2.47 0.95; Si 0.24 -2.96 -0.32; Hf 0.53 2.68 1.34; O 3.08 0.37 -1.01; O 2.47 -2.02 -1.07; O -2.12 1.70 -2.34"}, "hops": [{"top_eV": 0.32, "neighbours_at_the_top_Å": "O 1.82, O 1.95, O 2.30, Hf 2.41", "next_site_eV": 0.1, "neighbours_there_Å": "O 1.89, O 2.02, O 2.26, O 2.26, Hf 2.41", "guest_moves_Å": 1.3, "film's_largest_move_Å": 0.4}, {"top_eV": 1.14, "neighbours_at_the_top_Å": "O 1.94, O 2.05, O 2.44", "next_site_eV": 0.84, "neighbours_there_Å": "O 1.95, O 1.99, O 2.25, O 2.35", "guest_moves_Å": 3.4, "film's_largest_move_Å": 0.6, "lesser_sites_passed": 1}, {"top_eV": 1.06, "neighbours_at_the_top_Å": "O 1.85, O 1.91", "next_site_eV": 0.51, "neighbours_there_Å": "O 1.95, O 2.11, O 2.17, O 2.23, Hf 2.78", "guest_moves_Å": 2.1, "film's_largest_move_Å": 0.8, "lesser_sites_passed": 1}, {"top_eV": 1.12, "top_is": "the highest point of a pull or a band, as no saddle converged", "neighbours_at_the_top_Å": "O 2.10, O 2.13, O 2.14, O 2.23", "next_site_eV": 0.62, "neighbours_there_Å": "O 2.12, O 2.13, O 2.17, O 2.26", "guest_moves_Å": 5.4, "film's_largest_move_Å": 0.5, "lesser_sites_passed": 4}, {"top_eV": 1.18, "neighbours_at_the_top_Å": "O 1.85, O 1.91, O 2.12", "next_site_eV": 0.86, "neighbours_there_Å": "O 1.89, O 2.01, O 2.04, O 2.18, Hf 2.58", "guest_moves_Å": 2.6, "film's_largest_move_Å": 0.3, "lesser_sites_passed": 1}, {"top_eV": 1.0, "neighbours_at_the_top_Å": "O 1.94, O 1.96, O 2.12, O 2.31, O 2.50", "next_site_eV": 0.83, "neighbours_there_Å": "O 1.89, O 2.00, O 2.08, O 2.16", "guest_moves_Å": 1.3, "film's_largest_move_Å": 0.2, "lesser_sites_passed": 1}], "film's_bonds_changed_at_the_end": {"broken": {"Hf–O": 2, "Si–O": 1}, "made": {"Hf–O": 3}}, "lasting_change_in_the_film_eV": 0.06}}, "cell 2": {"search": "357 pulls and 22 bands met 115 sites and 34 converged saddles, in 11,086 force calls, of which the last 3,939 gained little or nothing.", "barrier_eV": {"r²SCAN": 1.28, "r²SCAN+rVV10": 1.27, "PBEsol": 1.48, "HSE06": 1.23, "DD-PBE0": 1.23}, "r²SCAN": {"lowest_site": {"film's_bonds_changed": {"broken": {"Hf–O": 3}, "made": {"Hf–O": 1}}, "neighbours_Å": "O 1.94, O 2.01, O 2.29, Hf 2.54", "guest's_Bader_charge_e": 0.44, "cell's_moment_μB": 1.0, "guest's_Hirshfeld_moment_μB": 1.39, "highest_filled_level": {"over_the_film's_valence_edge_eV": 2.6, "share_on_the_guest": 0.88}, "lowest_empty_level": {"over_the_film's_valence_edge_eV": 4.36, "share_on_the_guest": 0.32}, "film's_strain_energy_eV": 1.7, "atoms_within_3.6_Å_of_the_guest_xyz": "O 0.72 -1.42 1.11; O -0.60 1.32 -1.40; O -0.18 1.47 1.75; Hf -1.35 -0.60 -2.07; O -2.41 0.81 0.64; Hf 0.82 -2.66 -0.50; Si -1.76 1.06 2.10; O 2.50 -1.70 -1.10; O -0.43 -2.25 -2.43; O -2.84 -1.38 -1.17; Si -1.12 2.83 -1.53; O -1.95 -0.31 2.91"}, "highest_top": {"distance_from_the_lowest_site_Å": 8.4, "film's_bonds_changed_since_then": {"broken": {"Hf–O": 1}, "made": {"Hf–O": 2}}, "neighbours_Å": "O 1.99, O 2.24, Hf 2.75", "guest's_Bader_charge_e": 0.43, "cell's_moment_μB": 1.0, "guest's_Hirshfeld_moment_μB": 1.55, "highest_filled_level": {"over_the_film's_valence_edge_eV": 3.13, "share_on_the_guest": 0.55}, "lowest_empty_level": {"over_the_film's_valence_edge_eV": 4.18, "share_on_the_guest": 0.36}, "film's_strain_energy_eV": 0.59, "atoms_within_3.6_Å_of_the_guest_xyz": "O 0.45 0.28 1.91; O -1.04 1.97 -0.25; Hf -1.06 1.48 1.84; Hf 0.13 -2.68 0.56; O -1.22 -2.32 -0.85; O 1.38 2.03 -1.36; O 2.07 -1.82 1.01; O 3.02 0.63 0.06; Si 2.57 0.96 -1.49; O -1.38 0.84 -2.70; Si -1.71 2.09 -1.75; O 2.31 -0.43 -2.28; O -3.27 -0.71 -0.68; Si 3.21 -0.61 1.06; O -2.34 0.20 2.56; O -0.08 -2.38 2.57"}, "hops": [{"top_eV": 0.72, "neighbours_at_the_top_Å": "O 1.89, O 2.20, O 2.49, Hf 2.68", "next_site_eV": 0.43, "neighbours_there_Å": "O 1.88, O 1.97", "guest_moves_Å": 1.7, "film's_largest_move_Å": 0.6}, {"top_eV": 1.21, "neighbours_at_the_top_Å": "O 2.07, O 2.09, Hf 3.12", "next_site_eV": 0.84, "neighbours_there_Å": "O 1.99, O 2.03, O 2.05, O 2.28, O 2.39, Hf 2.61", "guest_moves_Å": 2.8, "film's_largest_move_Å": 1.5, "lesser_sites_passed": 2}, {"top_eV": 1.19, "neighbours_at_the_top_Å": "O 1.82, O 1.84, O 2.44, Hf 2.50, Hf 2.63", "next_site_eV": 0.48, "neighbours_there_Å": "O 1.90, O 1.92, Hf 2.54", "guest_moves_Å": 4.5, "film's_largest_move_Å": 0.4, "lesser_sites_passed": 3}, {"top_eV": 1.24, "neighbours_at_the_top_Å": "O 2.08, O 2.44, O 2.45, O 2.50, Hf 3.09", "next_site_eV": 0.94, "neighbours_there_Å": "O 1.99, O 2.04, O 2.37, Hf 2.69", "guest_moves_Å": 2.1, "film's_largest_move_Å": 0.7, "lesser_sites_passed": 2}, {"top_eV": 1.28, "neighbours_at_the_top_Å": "O 1.99, O 2.24, Hf 2.75", "next_site_eV": 0.83, "neighbours_there_Å": "O 1.91, O 2.03, O 2.16", "guest_moves_Å": 1.9, "film's_largest_move_Å": 0.3, "lesser_sites_passed": 2}, {"top_eV": 1.24, "neighbours_at_the_top_Å": "O 1.94, O 1.96, O 2.33", "next_site_eV": 0.87, "neighbours_there_Å": "O 1.88, O 1.89, O 2.08", "guest_moves_Å": 1.6, "film's_largest_move_Å": 0.5, "lesser_sites_passed": 1}], "film's_bonds_changed_at_the_end": {"broken": {"Hf–O": 2}, "made": {"Hf–O": 3}}, "lasting_change_in_the_film_eV": 0.0}}, "cell 3": {"search": "215 pulls and 8 bands met 107 sites and 18 converged saddles, in 7,448 force calls, of which the last 3,763 gained little or nothing.", "barrier_eV": {"r²SCAN": 1.2, "r²SCAN+rVV10": 1.2, "PBEsol": 1.11, "HSE06": 1.18, "DD-PBE0": 1.22}, "r²SCAN": {"lowest_site": {"film's_bonds_changed": {"broken": {"Hf–O": 1, "Si–O": 1}, "made": {"Si–O": 1}}, "neighbours_Å": "O 2.03, O 2.17, O 2.42, Hf 2.75", "guest's_Bader_charge_e": 0.42, "cell's_moment_μB": 3.0, "guest's_Hirshfeld_moment_μB": 2.51, "highest_filled_level": {"over_the_film's_valence_edge_eV": 3.02, "share_on_the_guest": 0.48}, "lowest_empty_level": {"over_the_film's_valence_edge_eV": 4.44, "share_on_the_guest": 0.48}, "film's_strain_energy_eV": 0.66, "atoms_within_3.6_Å_of_the_guest_xyz": "O -0.33 1.49 1.34; O 0.90 -1.68 1.03; O -1.65 -1.26 1.23; Hf -2.09 -1.42 -1.08; Si -0.52 -2.42 1.24; O 2.31 1.86 0.14; O -3.03 0.89 0.58; O -1.76 2.50 -1.01; Hf 1.26 2.65 1.58; O -0.90 -3.25 -0.09; O -2.78 0.34 -2.07; Si -3.05 1.55 -0.92; O -1.26 -1.67 -2.91"}, "highest_top": {"distance_from_the_lowest_site_Å": 9.0, "film's_bonds_changed_since_then": "none", "neighbours_Å": "O 1.91, O 1.99", "guest's_Bader_charge_e": 0.81, "cell's_moment_μB": 1.0, "guest's_Hirshfeld_moment_μB": 1.95, "film's_strain_energy_eV": 1.0, "atoms_within_3.6_Å_of_the_guest_xyz": "O 0.53 0.36 -1.80; O -1.36 0.76 1.23; O 0.51 -1.18 2.37; O 1.22 2.43 -0.46; Si 0.92 1.95 -1.97; Hf -0.31 0.58 2.95; Hf -0.01 -1.54 -2.61; O 1.05 1.78 2.42; O -1.99 -1.13 -2.22; O 1.16 -2.64 -1.45; Si -2.90 0.31 1.45; O -3.32 -0.57 0.17; O 3.07 -1.81 0.25"}, "hops": [{"top_eV": 0.87, "neighbours_at_the_top_Å": "O 1.85, O 1.85", "next_site_eV": 0.64, "neighbours_there_Å": "O 2.03, O 2.13, O 2.15, O 2.20", "guest_moves_Å": 5.5, "film's_largest_move_Å": 0.3, "lesser_sites_passed": 2}, {"top_eV": 0.97, "neighbours_at_the_top_Å": "O 1.99, O 2.12, O 2.39, O 2.50", "next_site_eV": 0.69, "neighbours_there_Å": "O 1.91, O 1.97, O 2.39", "guest_moves_Å": 3.7, "film's_largest_move_Å": 0.3, "lesser_sites_passed": 3}, {"top_eV": 1.2, "neighbours_at_the_top_Å": "O 1.91, O 1.99", "next_site_eV": 0.0, "neighbours_there_Å": "O 2.03, O 2.17, O 2.42, Hf 2.75", "guest_moves_Å": 5.7, "film's_largest_move_Å": 0.4, "lesser_sites_passed": 2}], "film's_bonds_changed_at_the_end": "none", "lasting_change_in_the_film_eV": 0.0}}}, "doubts": ["Some of these results are doubtful; see the notes after them."], "notes_on_the_results": {"doubts": ["At the highest top in cell 1, in r²SCAN, r²SCAN+rVV10, PBEsol, HSE06 and DD-PBE0, an electron lies in the film, away from the guest.", "At the highest top in cell 2, the program questions the state or energy in PBEsol (changed_orbitals).", "At the highest top in cell 3, in r²SCAN, r²SCAN+rVV10, PBEsol, HSE06 and DD-PBE0, an electron lies in the film, away from the guest.", "At the highest top in cell 3, the state in r²SCAN, r²SCAN+rVV10, PBEsol, HSE06 and DD-PBE0 has a moment of about 1 μB, but the structure was found with 3."]}, "run_times": ["further relaxations at one charge, in r²SCAN at the searches' cutoff, in our DFT code, 3 runs (109 atoms): 5,246 to 6,209 s each on 16 vCPUs (Intel Xeon).", "a stretch of the search for hops, in r²SCAN at the searches' cutoff, in our DFT code, 8 runs (109 atoms): 7,485 to 11,487 s each on 16 vCPUs (AMD EPYC, Intel Xeon).", "a stretch of the search for hops, in r²SCAN at the searches' cutoff, in our DFT code, 4 runs (109 atoms): 1,077 to 2,788 s each on one H100.", "single points in r²SCAN, with the search for lower states, in our DFT code, 10 runs (108 to 109 atoms): 183 to 3,750 s each on 8 vCPUs (AMD EPYC, Intel Xeon, Intel Xeon 6975P-C, Intel Xeon Platinum 8488C).", "single points in r²SCAN, then r²SCAN+rVV10, then PBEsol, with the search for lower states, in our DFT code, 8 runs (109 atoms): 449 to 2,870 s each on 8 vCPUs (AMD EPYC, AMD EPYC 9755, Intel Xeon, Intel Xeon Platinum 8488C).", "single points in HSE06, then DD-PBE0, with the search for lower states, in our DFT code, 8 runs (109 atoms): 46 to 77 s each on one H100.", "relaxations of the film with the guest taken out, in r²SCAN at the searches' cutoff, in our DFT code, 3 runs (108 atoms): 171 to 203 s each on 4 vCPUs (AMD EPYC).", "bands that could complete a lower chain, in r²SCAN at the searches' cutoff, in our DFT code (109 atoms): 304 s on one H100."]}